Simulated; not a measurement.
{"material": "amorphous In₆₀Ga₄₀ oxide", "family": "amorphous oxide semiconductors", "design": {"base": "In", "second": "Ga", "second_percent": 40, "third": null, "third_percent": 0, "fourth": null, "fourth_percent": 0}, "nominal_atomic_percent": {"Ga": 16.0, "In": 24.0, "O": 60.0}, "method": "One cell of this glass, which learned potentials quenched from the melt and DFT then relaxed. One cell's values scatter about the glass's. Springs kept the hot anions from pairing. So fast a quench leaves more disorder than a real glass has, and the composition may really crystallise or unmix. VASP then calculated the cells in r²SCAN+rVV10 at one k-point, without spin. A cell counts as relaxed if no force is over 0.15 eV/Å. A learned potential proposes how the ions follow a strain or a field, and directions in which it slides are pinned. That can leave one cell's modulus a fifth too high. The moduli are Voigt's averages, an upper bound. Neighbours are counted within 1.32 times the cation's usual distance to its three nearest anions, and their means are over the cations. The mean bond length averages each kind of bond's median. The formation energy is from the elements' crystals and molecules, whose runs had their own cutoff and k-meshes, with no correction. The electrons' responses are plain r²SCAN's. ε∞ is from our DFT code, by perturbation theory on a 3×3×3 mesh, with the cells as VASP had relaxed them. The ions' part of κ is VASP's, with Born charges from a finite field at one k-point. The spectrum is VASP's, of independent electrons on a 3×3×3 mesh, with the empty bands raised by HSE06's shift. Tauc's line is fitted where α is 30,000 to 200,000 per cm, and no gap is given where it ends well below the cells' lowest transitions. The index is at 633 nm, from our DFT code's ε∞, with that spectrum's dispersion.", "check_against_measurements": {"summary": "Against measurements on dense films and bulk glasses of oxides and oxynitrides, this method's mean error, and its root-mean-square error in a change, were: density 1% low and 5% (45 cases); Young's modulus 18% low and 21% (29 cases); index 1% high and 3% (34 cases); dielectric constant κ 3% low and 37% (76 cases); Tauc gap 13% low and 23% (31 cases, and 1 with no value). Over amorphous materials of all sorts, they were 1% high and 2% for 50 bond lengths, and 1% high and 13% for 53 coordination numbers. No formation energy or thermal conductivity was compared. Those cases had ε∞ from VASP's finite field at one k-point, so the index and κ with our DFT code's ε∞ haven't been compared with measurements.", "properties": {"density": {"bar": "met", "least_change_taken_as_resolved": "12%"}, "Young's modulus": {"bar": "missed, with an error in a change of 21% (23% among films), against a bar of 11% and 64% for predicting no change", "least_change_taken_as_resolved": "26%"}, "refractive index": {"bar": "missed, with an error in a change of 4.1% among films, against a bar of 3.5% and 19% for predicting no change", "least_change_taken_as_resolved": "7%"}, "dielectric constant κ": {"bar": "missed, with an error in a change of 37% (45% among films), against a bar of 15% and 90% for predicting no change", "least_change_taken_as_resolved": "57%"}, "mean bond length": {"bar": "missed, with an error in a change of 2.7% among films, against a bar of 2% and 22% for predicting no change", "least_change_taken_as_resolved": "4%"}, "mean coordination number": {"bar": "missed, with an error in a change of 13% (15% among films), against a bar of 10% and 69% for predicting no change", "least_change_taken_as_resolved": "17%"}}}, "atoms_in_the_cell": {"Ga": 16, "In": 24, "O": 60}, "density_g_per_cm3": 6.387, "youngs_modulus_gpa": 120.158, "mean_coordination": 5.45, "mean_bond_length_angstrom": 2.079, "formation_energy_ev_per_atom": -1.883, "static_dielectric_constant": 16.488, "refractive_index": 2.098, "bulk_modulus_gpa": 107.053, "shear_modulus_gpa": 45.759, "electronic_dielectric_constant": 4.188, "hse06_gap_between_levels_at_gamma_ev": 2.562, "failures": [], "structure_from_the_learned_potential": {"cubic_cell_side_angstrom": 10.841, "positions_angstrom": {"Ga": [[1.089, 2.435, 5.84], [6.367, 7.117, 3.951], [10.789, 7.942, 4.303], [2.194, 7.294, 1.069], [5.179, 4.512, 10.253], [4.298, 2.274, 1.991], [5.48, 4.802, 2.652], [9.036, 2.216, 5.586], [6.214, 1.328, 4.093], [8.14, 7.763, 6.599], [9.927, 0.615, 10.79], [2.306, 5.661, 9.189], [3.397, 3.87, 4.609], [7.5, 2.118, 8.727], [10.368, 8.925, 1.125], [0.862, 5.38, 3.402]], "In": [[4.889, 2.29, 6.918], [7.736, 2.815, 0.991], [7.32, 9.938, 9.443], [0.269, 1.398, 2.815], [5.476, 9.591, 2.109], [10.021, 5.034, 0.226], [8.294, 9.631, 3.935], [10.788, 5.412, 6.395], [5.194, 9.436, 6.32], [2.175, 8.186, 7.2], [4.331, 8.863, 9.96], [8.001, 5.172, 8.329], [2.463, 10.705, 1.252], [3.149, 0.184, 4.74], [10.589, 2.824, 8.592], [5.045, 6.541, 7.861], [4.646, 1.41, 9.957], [7.006, 4.38, 5.561], [7.183, 6.709, 0.603], [2.078, 3.811, 0.766], [9.928, 10.425, 6.806], [10.203, 7.965, 9.085], [3.187, 7.548, 4.248], [1.987, 0.354, 8.296]], "O": [[9.377, 6.639, 7.514], [1.482, 8.26, 5.216], [10.377, 6.135, 4.451], [1.132, 6.427, 7.926], [9.483, 8.597, 5.493], [4.451, 1.38, 3.588], [1.675, 10.718, 3.352], [0.594, 7.743, 0.213], [6.672, 3.353, 7.55], [7.0, 8.025, 2.461], [0.575, 9.349, 8.067], [2.69, 5.791, 0.211], [4.037, 7.485, 6.247], [3.413, 8.713, 1.158], [3.097, 10.553, 9.95], [9.221, 0.377, 4.973], [8.943, 3.71, 9.479], [9.296, 9.522, 10.556], [3.45, 1.92, 8.31], [0.854, 4.325, 9.899], [0.777, 0.839, 6.67], [6.182, 8.91, 0.106], [8.243, 4.845, 1.21], [9.581, 1.834, 1.419], [5.568, 0.61, 5.781], [4.71, 6.453, 3.508], [0.868, 3.689, 7.132], [8.5, 9.166, 7.876], [9.876, 8.678, 2.855], [8.984, 6.691, 10.233], [0.351, 10.59, 1.13], [2.094, 1.952, 1.721], [6.342, 2.964, 10.177], [4.359, 9.331, 4.003], [1.642, 7.033, 2.815], [0.411, 1.189, 9.602], [3.983, 4.882, 8.767], [4.894, 3.976, 5.633], [3.983, 3.135, 0.232], [6.875, 8.434, 5.235], [3.172, 10.122, 6.726], [0.443, 4.494, 1.897], [2.818, 2.253, 5.372], [10.664, 2.61, 4.511], [5.696, 8.703, 8.241], [9.02, 1.584, 7.459], [6.935, 0.008, 2.998], [8.206, 1.04, 10.156], [6.892, 6.246, 6.738], [6.961, 5.382, 3.751], [1.947, 4.983, 4.83], [9.022, 4.12, 6.335], [3.727, 3.985, 2.798], [5.475, 5.54, 0.973], [6.104, 2.948, 2.305], [6.379, 5.893, 9.462], [6.131, 0.702, 8.622], [7.455, 2.519, 4.696], [3.241, 7.474, 8.951], [4.597, 0.523, 1.1]]}}, "structure_relaxed_by_dft": {"cubic_cell_side_angstrom": 10.79, "positions_angstrom": {"Ga": [[1.144, 2.49, 5.825], [6.34, 7.086, 3.949], [10.767, 7.917, 4.243], [2.177, 7.22, 1.076], [5.124, 4.481, 10.217], [4.213, 2.243, 2.005], [5.452, 4.771, 2.668], [9.07, 2.253, 5.512], [6.189, 1.374, 4.027], [8.108, 7.761, 6.544], [9.882, 0.599, 10.741], [2.28, 5.603, 9.167], [3.398, 3.904, 4.609], [7.469, 2.12, 8.688], [10.3, 8.823, 1.076], [0.806, 5.32, 3.414]], "In": [[4.872, 2.277, 6.881], [7.693, 2.812, 1.026], [7.285, 9.88, 9.371], [0.125, 1.249, 2.945], [5.43, 9.557, 2.118], [9.962, 5.053, 0.228], [8.269, 9.6, 3.85], [10.765, 5.417, 6.379], [5.201, 9.425, 6.29], [2.189, 8.161, 7.197], [4.31, 8.817, 9.929], [7.973, 5.193, 8.328], [2.42, 10.645, 1.273], [3.076, 0.16, 4.738], [10.526, 2.821, 8.532], [5.016, 6.492, 7.812], [4.618, 1.391, 9.918], [7.02, 4.373, 5.554], [7.117, 6.707, 0.597], [2.013, 3.734, 0.787], [9.925, 10.39, 6.681], [10.175, 7.921, 9.001], [3.154, 7.493, 4.245], [1.971, 0.365, 8.262]], "O": [[9.342, 6.635, 7.449], [1.471, 8.228, 5.232], [10.288, 6.118, 4.455], [1.099, 6.431, 7.938], [9.453, 8.623, 5.427], [4.397, 1.297, 3.572], [1.605, 10.573, 3.373], [0.562, 7.6, 0.184], [6.65, 3.367, 7.53], [6.964, 8.006, 2.458], [0.585, 9.34, 8.017], [2.694, 5.705, 0.245], [4.021, 7.45, 6.226], [3.38, 8.652, 1.173], [3.055, 10.488, 9.916], [9.409, 0.442, 4.684], [8.87, 3.66, 9.432], [9.236, 9.433, 10.462], [3.424, 1.921, 8.278], [0.823, 4.299, 9.86], [0.826, 0.845, 6.573], [6.162, 8.852, 0.117], [8.183, 4.846, 1.206], [9.504, 1.789, 1.444], [5.637, 0.634, 5.751], [4.681, 6.395, 3.526], [0.926, 3.718, 7.144], [8.47, 9.176, 7.783], [9.795, 8.572, 2.794], [8.892, 6.644, 10.114], [0.329, 10.487, 1.118], [2.04, 1.907, 1.792], [6.306, 2.937, 10.167], [4.335, 9.27, 4.005], [1.578, 7.006, 2.826], [0.412, 1.197, 9.554], [3.947, 4.822, 8.703], [4.917, 3.987, 5.601], [3.926, 3.095, 0.243], [6.852, 8.435, 5.198], [3.192, 10.092, 6.72], [0.398, 4.49, 1.88], [2.876, 2.265, 5.373], [10.69, 2.746, 4.48], [5.686, 8.665, 8.207], [9.007, 1.535, 7.335], [6.916, 0.038, 2.942], [8.178, 1.0, 10.066], [6.869, 6.24, 6.699], [6.968, 5.361, 3.737], [1.949, 5.025, 4.842], [9.03, 4.106, 6.347], [3.673, 3.966, 2.787], [5.438, 5.505, 0.989], [6.053, 2.898, 2.355], [6.314, 5.873, 9.424], [6.086, 0.705, 8.556], [7.474, 2.528, 4.655], [3.237, 7.414, 8.934], [4.568, 0.501, 1.094]]}}, "run_times": ["r²SCAN response to a field in our DFT code, 4 runs (100 atoms): 27 to 30 s each on one H100."]}